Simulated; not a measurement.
{"formula": "AlTa3N4", "space_group": "Pm-3m", "property": "optical response and colour of a metal", "method": {"name": "r²SCAN", "program": "dft", "known_error": "In our tests on 21 metals, its reflectance near 633 nm missed the measured one by 4 percentage points in the median, but by 19 to 28 in copper, TiN and AuAl₂, and in an earlier test by 38 in VN."}, "notes": ["The spectrum is that of independent particles, without local fields or spin–orbit coupling. The free electrons' damping isn't calculated, but taken as 0.1 eV. The transitions between bands are smeared by 0.1 eV, and their lifetimes, which would smooth peaks and dips, are left out.", "A reflectance is a flat surface's at normal incidence, and the colour is that of its mirror reflection in daylight. They and ε are means over polarisations. The film is free-standing and has that mean ε, and the sunlight is AM1.5G. The sphere is far smaller than the wavelength, and a value for a range is a mean over photon energy.", "The lowest plasmon is taken as the first energy at which ε₁ rises through zero with an ε₂ under 2, or under 5 if that zero is sharp. The strongest peak of energy loss can lie far higher. Over 8 eV ε₁ often grazes zero, so the plasmon can be many eV wide, and another zero could have counted. Its energy hasn't been tested against measurement."], "values": {"unscreened_plasma_energy_of_free_electrons_eV": 8.96, "lowest_plasmon_eV": 16.0, "interband_onset_eV": null, "reflectance_percent": {"450 nm": 86, "550 nm": 92, "633 nm": 93, "650 nm": 93}, "permittivity_at_633_nm": {"ε1": -26, "ε2": 5.1}, "interband_ε2": {"0.5 eV": 69, "0.75 eV": 59, "1 eV": 35, "1.25 eV": 17, "1.5 eV": 10, "2 eV": 3.8, "3 eV": 2.1, "5 eV": 3.6}, "plasmonic_quality_−ε1/ε2_at_633_nm": 5.1, "colour_CIELAB": {"L*": 97, "a*": -1, "b*": 4, "C*": 4}, "sunlight_absorbed_by_an_opaque_piece_percent": 10, "daylight_through_a_10_nm_film_percent": 37, "absorption_of_a_small_sphere_in_water_um2_per_um3": {"400 to 700 nm": 17, "700 to 1350 nm": 0.79}, "mean_interband_ε2_from_800_to_2500_nm": 36}, "structure": {"cell": {"a": 4.356}, "sites": [["Al", "1a", 0, 0, 0], ["Ta", "3c", 0, 0.5, 0.5], ["N", "1b", 0.5, 0.5, 0.5], ["N", "3d", 0.5, 0, 0]], "relaxed_in": "r²SCAN", "starting_structure": "an ordered model of a disordered alloy, made by putting other elements into a structure from the Materials Project or the Crystallography Open Database and relaxing it with the learned potential PET-OMat"}, "ground_state": {"method": "r²SCAN", "program": "dft", "energy_above_hull_meV_per_atom": 570, "magnetic_order": "none"}, "notes_on_the_results": {"notes": ["The mean ε₁ first rises through zero at 4.10 eV, but with an ε₂ of 2.3 that is too damped to count as a plasmon. With such a loss a zero counts only if its width is under a fifth of its energy, and this one's width is 0.94 eV. The lowest zero that is sharp, or has little loss, is the plasmon at 16.00 eV.", "The mean ε₂ of the transitions between bands is already over 1 at 0.3 eV, the lowest energy that is looked at, so no onset is given. A clear window, in which it stays under 1 just above the plasmon, is looked for only where the plasmon lies under 5 eV.", "Between 0.5 and 5 eV, a small sphere of it in water absorbs with its most prominent peak at 3.33 eV, where its cross-section for each volume is 153 μm² per μm³ and ε is −3.6 + 2.3i. The sphere's plasmon needs ε₁ near −3.5 and a small ε₂."]}, "run_times": {"this_property": ["r²SCAN single point with independent-particle optics (8 atoms, 686 k-points, 44 empty bands): 2.7 min on 4 vCPUs (AMD EPYC)."]}}